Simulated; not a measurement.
{"formula": "Cr4AlC2P", "space_group": "P-6m2", "property": "electric field gradients and quadrupole couplings", "method": {"name": "r²SCAN", "program": "dft", "known_error": "In our tests on 74 crystals, none a known magnet or with a U, 83 quadrupole couplings lay typically 10% from the measured ones, but small ones can be far off, and in four salts with nearly degenerate d orbitals Fe's Mössbauer splittings were mostly 1.6 to 3 times too large."}, "notes": ["The gradients are for atoms at rest. Vzz is the tensor's principal value of largest size. A coupling is the size of eQVzz/h, for the isotope's tabulated quadrupole moment Q (Stone, IAEA, INDC(NDS)-0833, 2021). A site's number counts its element's sites in the structure's order.", "The gradients are those of the magnetic state, whose order, uneven filling of the orbitals or slight distortion can give a site a gradient or an asymmetry that the structure's symmetry forbids. Where it makes a site's atoms differ, the largest is given. An NQR line leaves out the hyperfine field of that order, which would split it.", "The remaining notes are on the crystal's structure and ground state.", "r²SCAN puts the magnetic metals Cr, Fe and Co too low in energy beside many of their compounds, so one that has been made can seem unstable, most of all where that element is among its competing phases.", "r²SCAN can give a metal moments that are too large, or that the real one lacks, and can choose the wrong order."], "caution": "Some of these results are doubtful; see the notes after them.", "values": {"sites": {"Cr1": {"Vzz_1e21_V_per_m2": -2.17, "asymmetry": 0.9, "isotope": "53Cr", "quadrupole_coupling_size_MHz": 7.85, "highest_NQR_line_MHz": 4.42}, "Cr2": {"Vzz_1e21_V_per_m2": -0.62, "asymmetry": 0.66, "isotope": "53Cr", "quadrupole_coupling_size_MHz": 2.24, "highest_NQR_line_MHz": 1.2}, "Al": {"Vzz_1e21_V_per_m2": -3.63, "asymmetry": 0.13, "Vzz_axis": "along c", "isotope": "27Al", "quadrupole_coupling_size_MHz": 12.9, "highest_NQR_line_MHz": 3.84}, "C": {"Vzz_1e21_V_per_m2": 0.5, "asymmetry": 0.39}, "P": {"Vzz_1e21_V_per_m2": -4.95, "asymmetry": 0.25}}}, "structure": {"cell": {"a": 2.934, "c": 11.969}, "sites": [["Cr", "2g", 0, 0, 0.3593], ["Cr", "2h", "1/3", "2/3", 0.1754], ["Al", "1a", 0, 0, 0], ["C", "2i", "2/3", "1/3", 0.2626], ["P", "1d", "1/3", "2/3", 0.5]], "relaxed_in": "r²SCAN", "starting_structure": "a calculated one from the Open Quantum Materials Database"}, "ground_state": {"method": "r²SCAN", "program": "dft", "energy_above_hull_meV_per_atom": 61, "magnetic_order": "antiferromagnetic"}, "notes_on_the_results": {"notes": ["By Löwdin's projections, Al's p orbital along the axis of Vzz holds 0.94 electrons, and the two across it 0.66 each on average. These counts move charge from anions to cations, so they compare only between sites with like neighbours, and to about 0.03 electron. In our tests such counts followed large changes of a gradient, but not always those of about 10%.", "At Cr1, Cr2, C and P, a coarser mesh of k-points may change the gradient by up to a quarter, or by 0.04 × 10²¹ V/m² where it is small.", "Where the asymmetry is near 1, Vzz's sign and axis say little.", "The remaining notes are on the crystal's structure and ground state.", "In its magnetic order, a distortion strains the crystal by up to 0.5% and shifts atoms by up to 0.03 Å, which is averaged out in the structure that is given."]}, "run_times": {"this_property": ["r²SCAN single point with electric field gradients, 2 runs (32 atoms, spin-polarised): 2.0 min (144 k-points) and 2.9 min (252 k-points) on 16 vCPUs (AMD EPYC).", "r²SCAN single point (32 atoms, 500 k-points, spin-polarised): 4.6 min on 16 vCPUs (AMD EPYC).", "Together these used 2.5 vCPU-hours."]}}